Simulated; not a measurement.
{"formula": "C17H18N2O3", "space_group": "P-1", "property": "spin–orbit splittings at the band edges", "method": {"name": "r²SCAN with spin–orbit coupling", "program": "dft", "known_error": "In our tests on 11 semiconductors with no atom heavier than tellurium, r²SCAN's split-off energies were typically 5% under the measured ones (in Carrier and Wei, arXiv:cond-mat/0403409), while its gaps are usually too narrow, and its spin splittings have had only one test against measurement (Sakano et al., arXiv:1205.3005)."}, "notes": ["The bands, and so the gap, were made self-consistent with spin–orbit coupling, with no atom moved.", "The crystal has an inversion, which with time reversal keeps every level twofold, so no band's spins are split.", "Coordinates of k are in the reciprocal axes of the conventional cell.", "The remaining notes are on the crystal's structure and ground state.", "In a crystal of molecules, the gap in r²SCAN+rVV10 was typically 35 to 45% narrower than by G₀W₀ in our tests."], "structure": {"cell": {"a": 5.539, "b": 10.16, "c": 12.695, "alpha": 86.78, "beta": 78.34, "gamma": 85.3}, "sites": [["C", "2i", 0.0127, 0.2044, 0.3425], ["C", "2i", 0.0089, 0.9899, 0.7734], ["C", "2i", 0.0831, 0.7146, 0.5723], ["C", "2i", 0.1029, 0.8897, 0.2841], ["C", "2i", 0.1245, 0.8924, 0.687], ["C", "2i", 0.1518, 0.5313, 0.2122], ["C", "2i", 0.1923, 0.0713, 0.1419], ["C", "2i", 0.192, 0.4621, 0.1193], ["C", "2i", 0.1958, 0.0386, 0.8334], ["C", "2i", 0.3243, 0.7254, 0.5149], ["C", "2i", 0.328, 0.5203, 0.2781], ["C", "2i", 0.3653, 0.902, 0.6282], ["C", "2i", 0.4081, 0.381, 0.0923], ["C", "2i", 0.4399, 0.6397, 0.4248], ["C", "2i", 0.4179, 0.6333, 0.8421], ["C", "2i", 0.4648, 0.8195, 0.5447], ["C", "2i", 0.4569, 0.5634, 0.7492], ["H", "2i", 0.0446, 0.1616, 0.6631], ["H", "2i", 0.0305, 0.3593, 0.4467], ["H", "2i", -0.016, 0.5948, 0.2342], ["H", "2i", 0.1122, 0.1551, 0.0994], ["H", "2i", 0.0576, 0.4714, 0.068], ["H", "2i", 0.0979, 0.6316, 0.3897], ["H", "2i", 0.1001, 0.1099, 0.8917], ["H", "2i", 0.1987, 0.2178, 0.2989], ["H", "2i", 0.205, 0.8215, 0.2245], ["H", "2i", 0.2276, 0.9188, 0.3338], ["H", "2i", 0.2752, -0.0019, 0.0831], ["H", "2i", 0.3402, 0.1049, 0.1762], ["H", "2i", 0.2775, 0.9573, 0.8776], ["H", "2i", 0.2535, 0.6989, 0.8643], ["H", "2i", 0.3437, 0.0893, 0.7808], ["H", "2i", 0.3225, 0.5732, 0.6981], ["H", "2i", 0.3475, 0.1717, 0.499], ["H", "2i", 0.4779, 0.9757, 0.6478], ["O", "2i", 0.3047, 0.3301, 0.9333], ["O", "2i", 0.3353, 0.3844, 0.6005], ["O", "2i", 0.3622, 0.7676, 0.0252], ["N", "2i", 0.2749, 0.5928, 0.3708], ["N", "2i", 0.453, 0.3097, 0.9936]], "relaxed_in": "r²SCAN+rVV10", "starting_structure": "a measured one from the Crystallography Open Database"}, "values": {"r²SCAN_gap_without_the_coupling_eV": 2.5, "r²SCAN_gap_with_the_coupling_eV": 2.5, "valence_top_at": "Γ", "conduction_bottom_at": "zone-boundary point k = (0.5, 0, 0.5)", "valence_spin_splitting_meV": 0, "valence_spin_splitting_coefficient_α_eV_Å": 0, "conduction_spin_splitting_meV": 0, "conduction_spin_splitting_coefficient_α_eV_Å": 0}, "ground_state": {"method": "r²SCAN+rVV10", "program": "dft", "energy_above_hull_meV_per_atom": 229, "magnetic_order": "none"}, "notes_on_the_results": {"notes": ["Without the coupling, neither edge is a threefold level that lies clear of the other bands, so no split-off energy is given.", "The remaining notes are on the crystal's structure and ground state.", "Its volume ends 8% smaller than in the measured structure from which it began. The calculation leaves out thermal and zero-point expansion."]}, "run_times": {"this_property": ["r²SCAN single point, 2 runs (80 atoms): 14 s (16 k-points) and 80 s (64 k-points) on 16 vCPUs (Intel Xeon).", "r²SCAN single point with band energies, 2 runs (80 atoms, 16 k-points): 29 s (bands at 44 k-points) and 62 s (bands at 79 k-points) on 16 vCPUs (Intel Xeon).", "r²SCAN+SOC single point with band energies (80 atoms, 16 k-points, with a search for the band edges over many further k-points): 75 s on 16 vCPUs (Intel Xeon).", "Together these used 69 vCPU-minutes."]}}